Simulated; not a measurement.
{"formula": "CsLiN2H4S2O6", "space_group": "P-1", "property": "electronic permittivity and Born charges", "method": {"name": "HSE06 perturbation theory, with the ions held, on the structure from r²SCAN", "program": "dft", "known_error": "In our tests of HSE06 on 19 crystals without moments, the electronic permittivity was typically 2% from the measured one, and at worst 35% too low, but no tested crystal was molecular or hydrogen-bonded."}, "notes": ["The indices and the reflectance, at normal incidence, hold well below the gap and above the vibrations, and the polarisability is by Clausius and Mossotti's relation. A single permittivity is a mean over directions, and the single index and the reflectance follow from the mean electronic permittivity. The principal indices are listed lowest first, and the birefringence is their spread.", "Tensors have x along a and y in the plane of a and b, and a Born tensor is that of the atom at its site's listed position, with a row for each direction of the field. An element's sites are numbered in the structure's order.", "The structure's stability wasn't tested in HSE06.", "The remaining notes are on the crystal's structure and ground state.", "The gap in r²SCAN is typically 20 to 30% too narrow, by our tests."], "values": {"electronic_permittivity": 2.27, "refractive_index": 1.51, "principal_refractive_indices": [1.502, 1.506, 1.513], "birefringence": 0.011, "reflectance_below_the_gap": 0.041, "electronic_polarisability_Å3_per_formula_unit": 14.4, "electronic_permittivity_tensor": [[2.28, 0.01, 0.01], [0.01, 2.27, 0.01], [0.01, 0.01, 2.26]], "born_charges_e": [{"site": "Cs", "mean": 1.34, "tensor": [[1.35, -0.01, -0.01], [0.02, 1.3, -0.03], [0, 0.02, 1.37]]}, {"site": "Li", "mean": 1.14, "tensor": [[1.19, 0.06, -0.09], [-0.02, 1.14, 0.16], [-0.01, 0.09, 1.1]]}, {"site": "N1", "mean": -1.09, "tensor": [[-0.79, -0.07, -0.06], [-0.04, -0.99, 0.15], [-0.02, 0.17, -1.47]]}, {"site": "N2", "mean": -1.1, "tensor": [[-1.45, 0.2, -0.28], [0.18, -0.94, 0], [-0.23, -0.03, -0.91]]}, {"site": "H1", "mean": 0.38, "tensor": [[0.5, 0.1, -0.05], [0.24, 0.35, 0.05], [-0.14, 0.04, 0.3]]}, {"site": "H2", "mean": 0.43, "tensor": [[0.38, 0.2, 0.03], [0.11, 0.46, 0.2], [0.04, 0.33, 0.43]]}, {"site": "H3", "mean": 0.34, "tensor": [[0.37, -0.07, -0.04], [-0.03, 0.45, 0.02], [-0.04, -0.09, 0.2]]}, {"site": "H4", "mean": 0.35, "tensor": [[0.44, -0.11, 0.06], [-0.2, 0.35, 0.03], [0.14, 0.03, 0.27]]}, {"site": "S1", "mean": 3.23, "tensor": [[3.24, -0.01, 0.07], [-0.03, 3.16, 0.14], [0.02, 0.06, 3.29]]}, {"site": "S2", "mean": 3.14, "tensor": [[3.11, 0.12, -0.05], [0.11, 3.26, -0.03], [-0.06, -0.04, 3.04]]}, {"site": "O1", "mean": -1.38, "tensor": [[-1.75, 0.53, 0.05], [0.58, -1.41, -0.04], [-0.03, 0, -0.99]]}, {"site": "O2", "mean": -1.38, "tensor": [[-1.02, -0.04, -0.05], [-0.04, -1.43, -0.48], [-0.03, -0.58, -1.68]]}, {"site": "O3", "mean": -1.3, "tensor": [[-1.12, -0.13, 0.08], [-0.2, -1.72, 0.39], [0.11, 0.44, -1.05]]}, {"site": "O4", "mean": -1.37, "tensor": [[-1.55, 0.09, 0.6], [0.11, -1.04, -0.06], [0.44, 0, -1.53]]}, {"site": "O5", "mean": -1.37, "tensor": [[-1.8, -0.52, -0.03], [-0.54, -1.3, -0.05], [0.05, -0.02, -1.03]]}, {"site": "O6", "mean": -1.36, "tensor": [[-1.1, -0.34, -0.23], [-0.24, -1.64, -0.45], [-0.23, -0.43, -1.33]]}]}, "structure": {"cell": {"a": 5.524, "b": 7.889, "c": 9.917, "alpha": 75.34, "beta": 76.34, "gamma": 87.4}, "sites": [["Cs", "2i", 0.1919, 0.2514, 0.0885], ["Li", "2i", 0.3537, 0.1123, 0.7092], ["N", "2i", 0.1352, 0.605, 0.3489], ["N", "2i", 0.1507, 0.8444, 0.5512], ["H", "2i", 0.0224, 0.4655, 0.6391], ["H", "2i", 0.1099, 0.7731, 0.4857], ["H", "2i", 0.1926, 0.9708, 0.4945], ["H", "2i", 0.2827, 0.5244, 0.3606], ["S", "2i", 0.1976, 0.7429, 0.1882], ["S", "2i", 0.3941, 0.7595, 0.6127], ["O", "2i", 0.0237, 0.1481, 0.8138], ["O", "2i", 0.2439, 0.6482, 0.0764], ["O", "2i", 0.3234, 0.5784, 0.6866], ["O", "2i", 0.3858, 0.2271, 0.507], ["O", "2i", 0.4173, 0.8417, 0.1849], ["O", "2i", 0.4265, 0.867, 0.708]], "relaxed_in": "r²SCAN", "starting_structure": "a measured one from the Crystallography Open Database"}, "ground_state": {"method": "r²SCAN", "program": "dft", "energy_above_hull_meV_per_atom": 73, "magnetic_order": "none"}, "run_times": {"this_property": ["HSE06 single point (32 atoms, 8 k-points): 16 s on 16 vCPUs (Intel Xeon).", "HSE06 DFPT permittivity and Born charges with their ground state (32 atoms, 8 k-points, further k-points of its own for the field's response): 2.3 min on 16 vCPUs (Intel Xeon).", "Together these used 41 vCPU-minutes."]}}